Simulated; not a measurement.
{"formula": "NaPrCr2O8", "space_group": "I-4m2", "property": "band gap", "method": {"name": "HSE06, without phonons or spin–orbit coupling", "program": "our DFT code", "known_error": "We have no test on chromates, and in our tests on 35 oxides of other early transition metals with wide gaps, HSE06 lay 1.0 eV above the measured edge of absorption on average."}, "notes": ["The chromate ion also absorbs light below this gap, by an excitation within the ion, so the gap is no edge of absorption.", "Real 4f levels can lie within the gap, and absorb light below it.", "The remaining notes are on the crystal's structure and ground state.", "Pr is calculated as trivalent, with its 4f electrons held in the core, so their moment and levels are left out. Its PAW file is pslibrary's, regenerated with an added f projector that was set by agreement with VASP.", "Pr's filled 4f level can really lie above the anions' bands, and narrow the gap greatly. Pr₂O₃'s measured optical gap is 3.9 eV (quoted by Boust et al., arXiv:2110.00400), while in our test HSE06 gave 5.3 with Pr's 4f shell frozen."], "structure": {"cell": {"a": 7.336, "c": 6.363}, "sites": [["Na", "2a", 0, 0, 0], ["Pr", "2c", 0, 0.5, 0.25], ["Cr", "2b", 0, 0, 0.5], ["Cr", "2d", 0, 0.5, 0.75], ["O", "8i", 0.1796, 0, 0.6527], ["O", "8i", 0.3243, 0, 0.0902]], "relaxed_in": "r²SCAN", "starting_structure": "a calculated one from the Alexandria database"}, "values": {"band_gap_eV": 3.63, "gap_type": "direct", "valence_top_at": "Γ", "conduction_bottom_at": "Γ", "least_direct_gap_eV": 3.63}, "ground_state": {"method": "r²SCAN", "program": "our DFT code", "energy_above_hull_meV_per_atom": 0, "band_gap_eV": 2.55, "magnetic_order_without_4f_moments": "none"}, "run_times": {"this_property": ["Our DFT code, HSE06 single point with band energies (12 atoms, 45 k-points, bands at 4 k-points): 4.2 min on 16 vCPUs (Intel Xeon)."]}}